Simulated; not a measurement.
{"formula": "KCu4AsS4", "space_group": "P2_1", "property": "orbital make-up of the electronic states", "method": {"name": "r²SCAN, with Löwdin's projections of the states", "program": "our DFT code", "known_error": "In our tests on 61 crystals, our DFT code and VASP agreed within 0.05 eV on a centre and 1 point on a share nine times in ten, but another choice of orbitals often changes a share by 10 to 60% of itself, and typically moves a centre by 0.1 eV, or by 0.3 for an early metal's d and 0.7 for a metal's p."}, "notes": ["Our DFT code projects the states on free atoms' orbitals, made orthogonal by Löwdin's method, and our own script averages over energy, so counts and shares are approximate.", "A shell's centre is the mean energy of the middle 80% of its filled states, over all its element's atoms, and its marks are the means around their 10% and 90% points. Its count includes its share of the bonds, so a formally empty shell has one too.", "Energies are from the valence-band top, and states are counted down to −12 eV, or −17 for K 3p, As 4s, As 4p and S 3p. A shell may have gaps between its marks, so its centre is a mean and needn't be a level. Weight in a distant band can pull a mark far out, and the centre too.", "The shares of the highest filled and the lowest empty state are means over any states that are degenerate with them. Those within 0.3 eV can differ, since a flatter band nearby can outweigh that state.", "The rest of the states lies in shells that aren't named, such as most elements' outer s, or in no orbital, as between the atoms. At the lowest empty state it is so large that the named shells are a poor description. Most metals' empty p shells aren't projected on, so their neighbours' counts and shares take in part of that weight.", "The remaining notes are on the crystal's structure and ground state.", "r²SCAN puts Cu's and Ag's filled d levels too high, so such a compound's gap is typically 0.6 to 1.1 eV too narrow, and can close."], "structure": {"cell": {"a": 6.498, "b": 6.388, "c": 9.571, "beta": 102.97}, "sites": [["K", "2a", 0.1749, 0, 0.1363], ["Cu", "2a", 0.1347, 0.4907, 0.3889], ["Cu", "2a", 0.2065, 0.143, 0.5462], ["Cu", "2a", 0.4242, 0.1156, 0.8739], ["Cu", "2a", 0.48, 0.8543, 0.514], ["As", "2a", 0.3014, 0.6392, 0.7474], ["S", "2a", 0.0375, 0.4421, 0.6017], ["S", "2a", 0.1138, 0.9059, 0.8082], ["S", "2a", 0.3438, 0.4379, 0.9481], ["S", "2a", 0.4391, 0.622, 0.341]], "relaxed_in": "r²SCAN", "starting_structure": "a measured one from the Crystallography Open Database"}, "values": {"filled_shells": {"K 3p": {"electrons_per_atom": 6.0, "centre_eV": -14.13, "lower_mark_eV": -14.4, "upper_mark_eV": -13.8}, "Cu 3d": {"electrons_per_atom": 9.7, "centre_eV": -2.17, "lower_mark_eV": -3.9, "upper_mark_eV": -0.9}, "As 4s": {"electrons_per_atom": 1.8, "centre_eV": -11.19, "lower_mark_eV": -15.6, "upper_mark_eV": -3.3}, "As 4p": {"electrons_per_atom": 2.9, "centre_eV": null, "lower_mark_eV": null, "upper_mark_eV": -1.4}, "S 3p": {"electrons_per_atom": 4.8, "centre_eV": -3.93, "lower_mark_eV": -6.3, "upper_mark_eV": -0.8}}, "shares_within_0.3_eV_of_the_valence_band_top_percent": {"Cu 3d": 50, "S 3p": 43, "As 4p": 2, "the rest": 5}, "shares_within_0.3_eV_of_the_conduction_band_bottom_percent": {"As 4p": 29, "S 3p": 26, "Cu 3d": 8, "As 4s": 3, "the rest": 35}, "shares_of_the_highest_filled_state_percent": {"Cu 3d": 49, "S 3p": 45, "As 4p": 1, "the rest": 4}, "shares_of_the_lowest_empty_state_percent": {"As 4p": 24, "S 3p": 22, "Cu 3d": 7, "As 4s": 3, "the rest": 44}}, "ground_state": {"method": "r²SCAN", "program": "our DFT code", "energy_above_hull_meV_per_atom": 21, "magnetic_order": "none"}, "notes_on_the_results": {"notes": ["Part of As 4p lies far down, among the s bands, which pull its lower mark down to −12.4 eV, and can pull its centre too, which comes out at −5.15 eV, so neither is given as a value.", "The highest energy at which K 3p holds most of the states is −14.01 eV, with no empty range between that and the next filled states."]}, "run_times": {"this_property": ["Our DFT code, r²SCAN single point with density of states (20 atoms, 48 k-points, 486-point k-mesh for the density of states): 1.7 min on 16 vCPUs (AMD EPYC)."]}}